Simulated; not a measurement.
{"formula": "Sb2F13", "space_group": "P-1", "property": "Mössbauer parameters", "of": {"nucleus": "121Sb"}, "method": {"name": "r²SCAN+rVV10", "program": "dft", "known_error": "In our tests its isomer shifts missed 16 measured ones by 0.5 mm/s on average, and its quadrupole couplings missed 83 measured ones of various elements, three of them Sb's, by 10% in the median."}, "notes": ["The parameters are for atoms at rest. Velocities are for the γ ray of 37.13 keV. The coupling is eQVzz, for the ground level's tabulated quadrupole moment Q of −543 mb (Stone, IAEA, INDC(NDS)-0833, 2021).", "The hyperfine field rests on the calculated magnetic order, leaves out its orbital and dipolar parts, and isn't given as a value. At Sb in Pd₂MnSb it was 15% too large (Phys. Rev. C 13, OSTI 7362589).", "The isomer shift is against InSb, from the density at the nucleus by a straight line that is fitted to the measured shifts of 16 sites. In our tests that line put InSb itself at +0.47 mm/s, and not at zero. How well it ranks similar crystals hasn't been tested.", "Spin–orbit coupling is left out, which can move the gradients at and beside Sb. In our tests it moved some heavy elements' by next to nothing, and Bi's in Bi₂Se₃ by over half.", "The gradients are those of the magnetic state, whose order, uneven filling of the orbitals or slight distortion can give a site a gradient or an asymmetry that the structure's symmetry forbids.", "The remaining notes are on the crystal's structure and ground state.", "r²SCAN+rVV10 can give a metal moments that are too large, or that the real one lacks, and can choose the wrong order."], "caution": "The crystal's structure or ground state is in some doubt; see the notes after the results.", "structure": {"cell": {"a": 4.911, "b": 6.611, "c": 7.252, "alpha": 69.33, "beta": 83.13, "gamma": 69.59}, "sites": [["Sb", "2i", 0.1522, 0.1239, 0.7236], ["F", "1a", 0, 0, 0], ["F", "2i", 0.1179, 0.8658, 0.6897], ["F", "2i", 0.2403, 0.7107, 0.3467], ["F", "2i", 0.1547, 0.3645, 0.8044], ["F", "2i", 0.2965, 0.2368, 0.473], ["F", "2i", 0.4165, 0.5194, 0.0793], ["F", "2i", 0.5196, 0.9441, 0.8398]], "relaxed_in": "r²SCAN+rVV10", "starting_structure": "a calculated one from the Materials Project"}, "values": {"sites": {"Sb": {"isomer_shift_mm_per_s": 9.68, "quadrupole_coupling_mm_per_s": -4.59, "Vzz_1e21_V_per_m2": 10.5, "asymmetry": 0.19, "Vzz_axis": "towards a neighbouring F", "contact_hyperfine_field_T": null}}}, "ground_state": {"method": "r²SCAN+rVV10", "program": "dft", "energy_above_hull_meV_per_atom": 50, "magnetic_order": "ferromagnetic"}, "notes_on_the_results": {"notes": ["At Sb the calculation gives a contact hyperfine field of −6.1 T, counted as positive along the crystal's net spin moment.", "By Löwdin's projections, Sb's valence shell holds 0.88 s and 1.45 p electrons, of which the p orbital along the axis of Vzz holds 0.48 electrons, and the two across it 0.48 each on average. These counts move charge from anions to cations, so they compare only between sites with like neighbours, and to about 0.03 electron. In our tests an imbalance of under 0.2 electron followed the gradient poorly. In a few test crystals an s electron was worth about −19 mm/s of shift, and a p electron +1.", "The remaining notes are on the crystal's structure and ground state.", "The crystal's relaxation moved far from the starting structure.", "The crystal's carriers and moments are those of holes in its anions' p bands. A functional without exact exchange spreads such holes too far, and so can a hybrid on the same symmetric structure. A real crystal would probably trap them, on single anions or in bonds between two, and not be a magnetic metal. The crystal's molecules are separate and have unpaired electrons, so the run could miss a gap that needs those to stay on their own molecules, or the molecules to distort or pair up."]}, "run_times": {"this_property": ["r²SCAN+rVV10 single point with electric field gradients, 2 runs (15 atoms, spin-polarised): 48 s (462 k-points) and 3.4 min (1,008 k-points) on 16 vCPUs.", "r²SCAN+rVV10 single point (15 atoms, 462 k-points, spin-polarised): 82 s on 16 vCPUs (AMD EPYC).", "Together these used 88 vCPU-minutes."]}}